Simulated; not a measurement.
{"material": "amorphous Nb₀.₉Mg₀.₁O₂.₀₁N₀.₂₂ on GaN", "family": "amorphous insulators on GaN and silicon carbide", "design": {"channel": "GaN", "host": "Nb", "guest": "Mg", "share": 0.1, "nitrogen": 0.1}, "what": "one periodic stack of amorphous Nb₀.₉Mg₀.₁O₂.₀₁N₀.₂₂ and GaN(0001), with two interfaces", "formula": "Ga120Mg3Nb30H18N128O75", "method": "Quenched from the melt with the learned potential PET-MAD, and partly relaxed in r²SCAN with the channel's inner planes held. The barriers use this stack's line-up, HSE06 edges for the channel, and dielectric-dependent PBE0 edges for the vibrating glass. The channel is two mirrored halves, whose backs are capped with hydrogen and face each other across a gap.", "check_against_measurements": {"summary": "Barriers for holes were compared with 18 photoemission values from three groups, mostly of simple oxides on GaN. A change of insulator within one group's values was 0.63 eV off, against 1.03 eV for predicting no change, but among the metal oxides alone it was hardly better than predicting no change. Barriers for electrons failed the same check (1.6 eV off, no better than no change), and oxynitrides, the interface's own dipole and the other properties are unchecked.", "properties": {"barrier for holes": {"bar": "missed, with an error in a change of 0.63 eV, where 0.5 was allowed and predicting no change gives 1.03", "least_change_taken_as_resolved": "0.65 eV"}}, "failed": {"barrier for electrons": "an error in a change of 1.63 eV, against a bar of 0.50 and 1.60 for predicting no change"}}, "known_limit": "Against 12 measured cases on GaN and SiC, ten of this method's conduction edges were within about 0.8 eV, as often high as low. MgO's was about 3 eV too low, and that of an oxide of Al and Ti 1.5 eV too high. So a change in the barrier for electrons between insulators was no better than predicting none.", "caveats": ["By our own rule, a cell is partly crystallised if its cations' strongest Bragg peak is over half a perfect crystal's. Glassy ones have 0.15 to 0.4 of it, and some lie between.", "The hybrid's gaps of these glasses can miss those of real films by about 2 eV either way. Silica's is 9.9 eV against a measured 8.9 (Afanas'ev and Stesmans, 2000), and MgO's barriers on GaN are 2.3 eV for holes and 0.1 for electrons, against a measured 1.2 and 2.8 (Supardan and colleagues, 2019)."], "quench_ps": 13.8, "partly_crystallised": false, "strongest_bragg_peak_of_the_cations": 0.234, "barriers_ev": {"electrons": 0.953, "holes": 0.269}, "r2scan_gap_at_one_k_point_ev": 1.618, "largest_force_left_ev_angstrom": 0.093, "structure_from_learned_potential": {"lattice_angstrom": [[9.567, 5.524, 0.0], [-9.567, 5.524, 0.0], [0.0, 0.0, 49.339]], "sites_fractional": [["Ga", 0.006, 0.5028, 0.5688], ["Ga", 0.1717, 0.8381, 0.5693], ["Ga", 0.9992, 0.0025, 0.5697], ["Ga", 0.1693, 0.3375, 0.57], ["Ga", 0.3332, 0.6657, 0.5686], ["Ga", 0.3353, 0.1669, 0.5673], ["Ga", 0.503, 0.5046, 0.5688], ["Ga", 0.6671, 0.837, 0.5668], ["Ga", 0.5041, 0.005, 0.5652], ["Ga", 0.6681, 0.3374, 0.5701], ["Ga", 0.8376, 0.6713, 0.5685], ["Ga", 0.8309, 0.1736, 0.57], ["N", 0.1703, 0.6716, 0.5557], ["N", 0.3333, 0.0015, 0.5544], ["N", 0.1672, 0.1691, 0.5562], ["N", 0.335, 0.5002, 0.5555], ["N", 0.4978, 0.8336, 0.5549], ["N", 0.5011, 0.3363, 0.5563], ["N", 0.671, 0.6709, 0.5553], ["N", 0.8347, 0.0065, 0.5568], ["N", 0.6686, 0.1742, 0.5545], ["N", 0.8376, 0.503, 0.5564], ["N", 0.0042, 0.8387, 0.5565], ["N", 0.0026, 0.3346, 0.5562], ["Ga", 0.1672, 0.6674, 0.5162], ["Ga", 0.3325, 0.9997, 0.5154], ["Ga", 0.1665, 0.1673, 0.5164], ["Ga", 0.3333, 0.4995, 0.5161], ["Ga", 0.499, 0.8326, 0.5155], ["Ga", 0.5008, 0.3339, 0.5164], ["Ga", 0.6673, 0.6668, 0.5159], ["Ga", 0.8341, 0.0017, 0.5165], ["Ga", 0.6678, 0.1687, 0.5156], ["Ga", 0.8339, 0.5, 0.5166], ["Ga", 0.0008, 0.8342, 0.5165], ["Ga", 0.0005, 0.3333, 0.5165], ["N", 0.0, 0.5, 0.5031], ["N", 0.1667, 0.8333, 0.5031], ["N", 0.0, 0.0, 0.5031], ["N", 0.1667, 0.3333, 0.5031], ["N", 0.3333, 0.6667, 0.5031], ["N", 0.3333, 0.1667, 0.5031], ["N", 0.5, 0.5, 0.5031], ["N", 0.6667, 0.8333, 0.5031], ["N", 0.5, 0.0, 0.5031], ["N", 0.6667, 0.3333, 0.5031], ["N", 0.8333, 0.6667, 0.5031], ["N", 0.8333, 0.1667, 0.5031], ["Ga", 0.0, 0.5, 0.4634], ["Ga", 0.1667, 0.8333, 0.4634], ["Ga", 0.0, 0.0, 0.4634], ["Ga", 0.1667, 0.3333, 0.4634], ["Ga", 0.3333, 0.6667, 0.4634], ["Ga", 0.3333, 0.1667, 0.4634], ["Ga", 0.5, 0.5, 0.4634], ["Ga", 0.6667, 0.8333, 0.4634], ["Ga", 0.5, 0.0, 0.4634], ["Ga", 0.6667, 0.3333, 0.4634], ["Ga", 0.8333, 0.6667, 0.4634], ["Ga", 0.8333, 0.1667, 0.4634], ["N", 0.1667, 0.6667, 0.4504], ["N", 0.3333, 1.0, 0.4504], ["N", 0.1667, 0.1667, 0.4504], ["N", 0.3333, 0.5, 0.4504], ["N", 0.5, 0.8333, 0.4504], ["N", 0.5, 0.3333, 0.4504], ["N", 0.6667, 0.6667, 0.4504], ["N", 0.8333, 1.0, 0.4504], ["N", 0.6667, 0.1667, 0.4504], ["N", 0.8333, 0.5, 0.4504], ["N", 0.0, 0.8333, 0.4504], ["N", 1.0, 0.3333, 0.4504], ["Ga", 0.1667, 0.6667, 0.4108], ["Ga", 0.3333, 1.0, 0.4108], ["Ga", 0.1667, 0.1667, 0.4108], ["Ga", 0.3333, 0.5, 0.4108], ["Ga", 0.5, 0.8333, 0.4108], ["Ga", 0.5, 0.3333, 0.4108], ["Ga", 0.6667, 0.6667, 0.4108], ["Ga", 0.8333, 1.0, 0.4108], ["Ga", 0.6667, 0.1667, 0.4108], ["Ga", 0.8333, 0.5, 0.4108], ["Ga", 0.0, 0.8333, 0.4108], ["Ga", 1.0, 0.3333, 0.4108], ["N", 0.0, 0.5, 0.3978], ["N", 0.1667, 0.8333, 0.3978], ["N", 0.0, 0.0, 0.3978], ["N", 0.1667, 0.3333, 0.3978], ["N", 0.3333, 0.6667, 0.3978], ["N", 0.3333, 0.1667, 0.3978], ["N", 0.5, 0.5, 0.3978], ["N", 0.6667, 0.8333, 0.3978], ["N", 0.5, 0.0, 0.3978], ["N", 0.6667, 0.3333, 0.3978], ["N", 0.8333, 0.6667, 0.3978], ["N", 0.8333, 0.1667, 0.3978], ["Ga", 0.0, 0.5, 0.3581], ["Ga", 0.1667, 0.8333, 0.3581], ["Ga", 0.0, 0.0, 0.3581], ["Ga", 0.1667, 0.3333, 0.3581], ["Ga", 0.3333, 0.6667, 0.3581], ["Ga", 0.3333, 0.1667, 0.3581], ["Ga", 0.5, 0.5, 0.3581], ["Ga", 0.6667, 0.8333, 0.3581], ["Ga", 0.5, 0.0, 0.3581], ["Ga", 0.6667, 0.3333, 0.3581], ["Ga", 0.8333, 0.6667, 0.3581], ["Ga", 0.8333, 0.1667, 0.3581], ["N", 0.1667, 0.6667, 0.3451], ["N", 0.3333, 1.0, 0.3451], ["N", 0.1667, 0.1667, 0.3451], ["N", 0.3333, 0.5, 0.3451], ["N", 0.5, 0.8333, 0.3451], ["N", 0.5, 0.3333, 0.3451], ["N", 0.6667, 0.6667, 0.3451], ["N", 0.8333, 1.0, 0.3451], ["N", 0.6667, 0.1667, 0.3451], ["N", 0.8333, 0.5, 0.3451], ["N", 0.0, 0.8333, 0.3451], ["N", 1.0, 0.3333, 0.3451], ["H", 0.3333, 1.0, 0.3245], ["H", 0.1667, 0.1667, 0.3245], ["H", 0.3333, 0.5, 0.3245], ["H", 0.5, 0.8333, 0.3245], ["H", 0.6667, 0.6667, 0.3245], ["H", 0.6667, 0.1667, 0.3245], ["H", 0.8333, 0.5, 0.3245], ["H", 0.0, 0.8333, 0.3245], ["H", 1.0, 0.3333, 0.3245], ["Ga", 0.9959, 0.4991, 0.0003], ["Ga", 0.1631, 0.8304, 0.0035], ["Ga", 0.0004, 0.0002, 0.0014], ["Ga", 0.164, 0.3379, 0.0023], ["Ga", 0.331, 0.6658, 0.9999], ["Ga", 0.3314, 0.1674, 0.007], ["Ga", 0.4954, 0.503, 0.9958], ["Ga", 0.6655, 0.8323, 0.9989], ["Ga", 0.5018, 0.0002, 0.9977], ["Ga", 0.6667, 0.3417, 0.0004], ["Ga", 0.8354, 0.6697, 0.001], ["Ga", 0.8301, 0.1668, 0.0013], ["N", 0.1644, 0.6634, 0.0137], ["N", 0.3348, 0.0008, 0.013], ["N", 0.165, 0.1693, 0.0137], ["N", 0.3343, 0.5032, 0.0134], ["N", 0.4998, 0.8339, 0.0124], ["N", 0.4957, 0.3378, 0.0124], ["N", 0.6641, 0.6647, 0.0115], ["N", 0.8324, 0.9985, 0.0129], ["N", 0.6614, 0.17, 0.0123], ["N", 0.8334, 0.5038, 0.0144], ["N", 0.9999, 0.8352, 0.0149], ["N", 0.9943, 0.3324, 0.0138], ["Ga", 0.1664, 0.6648, 0.053], ["Ga", 0.3346, 0.999, 0.0534], ["Ga", 0.165, 0.1669, 0.0538], ["Ga", 0.335, 0.5014, 0.0525], ["Ga", 0.5002, 0.8332, 0.0521], ["Ga", 0.5017, 0.3368, 0.0528], ["Ga", 0.6659, 0.6662, 0.0517], ["Ga", 0.8325, 0.9991, 0.0526], ["Ga", 0.6654, 0.167, 0.0522], ["Ga", 0.834, 0.5009, 0.0531], ["Ga", 0.9992, 0.8329, 0.0537], ["Ga", 0.9987, 0.3334, 0.0531], ["N", 0.0, 0.5, 0.0656], ["N", 0.1667, 0.8333, 0.0656], ["N", 0.0, 0.0, 0.0656], ["N", 0.1667, 0.3333, 0.0656], ["N", 0.3333, 0.6667, 0.0656], ["N", 0.3333, 0.1667, 0.0656], ["N", 0.5, 0.5, 0.0656], ["N", 0.6667, 0.8333, 0.0656], ["N", 0.5, 0.0, 0.0656], ["N", 0.6667, 0.3333, 0.0656], ["N", 0.8333, 0.6667, 0.0656], ["N", 0.8333, 0.1667, 0.0656], ["Ga", 0.0, 0.5, 0.1053], ["Ga", 0.1667, 0.8333, 0.1053], ["Ga", 0.0, 0.0, 0.1053], ["Ga", 0.1667, 0.3333, 0.1053], ["Ga", 0.3333, 0.6667, 0.1053], ["Ga", 0.3333, 0.1667, 0.1053], ["Ga", 0.5, 0.5, 0.1053], ["Ga", 0.6667, 0.8333, 0.1053], ["Ga", 0.5, 0.0, 0.1053], ["Ga", 0.6667, 0.3333, 0.1053], ["Ga", 0.8333, 0.6667, 0.1053], ["Ga", 0.8333, 0.1667, 0.1053], ["N", 0.1667, 0.6667, 0.1183], ["N", 0.3333, 1.0, 0.1183], ["N", 0.1667, 0.1667, 0.1183], ["N", 0.3333, 0.5, 0.1183], ["N", 0.5, 0.8333, 0.1183], ["N", 0.5, 0.3333, 0.1183], ["N", 0.6667, 0.6667, 0.1183], ["N", 0.8333, 1.0, 0.1183], ["N", 0.6667, 0.1667, 0.1183], ["N", 0.8333, 0.5, 0.1183], ["N", 0.0, 0.8333, 0.1183], ["N", 1.0, 0.3333, 0.1183], ["Ga", 0.1667, 0.6667, 0.1579], ["Ga", 0.3333, 1.0, 0.1579], ["Ga", 0.1667, 0.1667, 0.1579], ["Ga", 0.3333, 0.5, 0.1579], ["Ga", 0.5, 0.8333, 0.1579], ["Ga", 0.5, 0.3333, 0.1579], ["Ga", 0.6667, 0.6667, 0.1579], ["Ga", 0.8333, 1.0, 0.1579], ["Ga", 0.6667, 0.1667, 0.1579], ["Ga", 0.8333, 0.5, 0.1579], ["Ga", 0.0, 0.8333, 0.1579], ["Ga", 1.0, 0.3333, 0.1579], ["N", 0.0, 0.5, 0.1709], ["N", 0.1667, 0.8333, 0.1709], ["N", 0.0, 0.0, 0.1709], ["N", 0.1667, 0.3333, 0.1709], ["N", 0.3333, 0.6667, 0.1709], ["N", 0.3333, 0.1667, 0.1709], ["N", 0.5, 0.5, 0.1709], ["N", 0.6667, 0.8333, 0.1709], ["N", 0.5, 0.0, 0.1709], ["N", 0.6667, 0.3333, 0.1709], ["N", 0.8333, 0.6667, 0.1709], ["N", 0.8333, 0.1667, 0.1709], ["Ga", 0.0, 0.5, 0.2106], ["Ga", 0.1667, 0.8333, 0.2106], ["Ga", 0.0, 0.0, 0.2106], ["Ga", 0.1667, 0.3333, 0.2106], ["Ga", 0.3333, 0.6667, 0.2106], ["Ga", 0.3333, 0.1667, 0.2106], ["Ga", 0.5, 0.5, 0.2106], ["Ga", 0.6667, 0.8333, 0.2106], ["Ga", 0.5, 0.0, 0.2106], ["Ga", 0.6667, 0.3333, 0.2106], ["Ga", 0.8333, 0.6667, 0.2106], ["Ga", 0.8333, 0.1667, 0.2106], ["N", 0.1667, 0.6667, 0.2235], ["N", 0.3333, 1.0, 0.2235], ["N", 0.1667, 0.1667, 0.2235], ["N", 0.3333, 0.5, 0.2235], ["N", 0.5, 0.8333, 0.2235], ["N", 0.5, 0.3333, 0.2235], ["N", 0.6667, 0.6667, 0.2235], ["N", 0.8333, 1.0, 0.2235], ["N", 0.6667, 0.1667, 0.2235], ["N", 0.8333, 0.5, 0.2235], ["N", 0.0, 0.8333, 0.2235], ["N", 1.0, 0.3333, 0.2235], ["H", 0.3333, 1.0, 0.2442], ["H", 0.1667, 0.1667, 0.2442], ["H", 0.3333, 0.5, 0.2442], ["H", 0.5, 0.8333, 0.2442], ["H", 0.6667, 0.6667, 0.2442], ["H", 0.6667, 0.1667, 0.2442], ["H", 0.8333, 0.5, 0.2442], ["H", 0.0, 0.8333, 0.2442], ["H", 1.0, 0.3333, 0.2442], ["N", 0.8277, 0.4405, 0.7616], ["O", 0.0225, 0.105, 0.8724], ["Nb", 0.5071, 0.7114, 0.6276], ["O", 0.9403, 0.3051, 0.8804], ["Nb", 0.0254, 0.8546, 0.9421], ["O", 0.1425, 0.6287, 0.6519], ["N", 0.6186, 0.2209, 0.8603], ["Nb", 0.5095, 0.0669, 0.7867], ["O", 0.5093, 0.2429, 0.7038], ["O", 0.5419, 0.5948, 0.8018], ["O", 0.7356, 0.0068, 0.862], ["O", 0.5355, 0.5394, 0.6057], ["O", 0.9679, 0.6689, 0.9191], ["O", 0.6716, 0.3717, 0.6073], ["Nb", 0.2373, 0.881, 0.8825], ["O", 0.9564, 0.7465, 0.7714], ["O", 0.3473, 0.5847, 0.6565], ["N", 0.4516, 0.8543, 0.6415], ["O", 0.3056, 0.67, 0.9622], ["Mg", 0.5926, 0.1193, 0.6962], ["Nb", 0.2649, 0.4655, 0.6955], ["O", 0.3942, 0.0483, 0.8193], ["N", 0.4746, 0.5279, 0.958], ["N", 0.4892, 0.965, 0.9592], ["Nb", 0.1884, 0.4792, 0.7681], ["O", 0.3691, 0.6811, 0.7541], ["Nb", 0.6926, 0.0049, 0.9378], ["O", 0.7883, 0.7876, 0.8704], ["O", 0.0121, 0.0211, 0.6079], ["Nb", 0.6916, 0.5547, 0.6294], ["O", 0.1935, 0.69, 0.8675], ["O", 0.0387, 0.9916, 0.9652], ["O", 0.3855, 0.3964, 0.6969], ["O", 0.8241, 0.5415, 0.8659], ["Nb", 0.1727, 0.1702, 0.6223], ["O", 0.9363, 0.8876, 0.9136], ["Nb", 0.8495, 0.9695, 0.8862], ["O", 0.4467, 0.3295, 0.8272], ["O", 0.2992, 0.6547, 0.7027], ["Nb", 0.4378, 0.1798, 0.8452], ["O", 0.3118, 0.1415, 0.6056], ["O", 0.4495, 0.6958, 0.8527], ["O", 0.4334, 0.5971, 0.9089], ["Nb", 0.0994, 0.2989, 0.8855], ["O", 0.2309, 0.44, 0.8626], ["Mg", 0.8082, 0.3687, 0.8768], ["O", 0.0183, 0.327, 0.7766], ["O", 0.8377, 0.0961, 0.7443], ["Nb", 0.1494, 0.4739, 0.634], ["O", 0.1615, 0.3589, 0.9663], ["Nb", 0.4759, 0.4044, 0.7861], ["O", 0.9639, 0.357, 0.645], ["Nb", 0.2716, 0.4398, 0.9359], ["O", 0.8304, 0.5166, 0.6454], ["O", 0.6096, 0.0735, 0.9108], ["O", 0.557, 0.4134, 0.6552], ["Nb", 0.4243, 0.2697, 0.6743], ["O", 0.3446, 0.7904, 0.9077], ["O", 0.1641, 0.7732, 0.7299], ["Nb", 0.7001, 0.4085, 0.7349], ["O", 0.0415, 0.5216, 0.6055], ["O", 0.8632, 0.0862, 0.9171], ["Nb", 0.7849, 0.3129, 0.6331], ["O", 0.8347, 0.5741, 0.7189], ["O", 0.9585, 0.4871, 0.9639], ["O", 0.8744, 0.7039, 0.9637], ["O", 0.189, 0.8455, 0.6076], ["O", 0.6926, 0.2044, 0.6614], ["Nb", 0.3042, 0.6214, 0.8795], ["O", 0.7983, 0.2046, 0.6051], ["Nb", 0.8713, 0.6904, 0.886], ["O", 0.2113, 0.9147, 0.9199], ["O", 0.4195, 0.9324, 0.8639], ["O", 0.4915, 0.8695, 0.8032], ["O", 0.788, 0.1271, 0.9655], ["O", 0.1825, 0.4202, 0.7304], ["O", 0.3079, 0.3758, 0.7767], ["O", 0.2261, 0.1787, 0.6584], ["Nb", 0.3638, 0.9779, 0.6275], ["O", 0.7092, 0.236, 0.7278], ["Mg", 0.0192, 0.6676, 0.6264], ["O", 0.6479, 0.684, 0.647], ["Nb", 0.3439, 0.8041, 0.733], ["N", 0.6969, 0.1501, 0.7895], ["O", 0.1379, 0.3629, 0.6705], ["Nb", 0.5921, 0.6634, 0.9316], ["N", 0.1764, 0.3351, 0.6097], ["O", 0.2436, 0.8819, 0.6614], ["O", 0.3337, 0.6293, 0.6058], ["O", 0.8507, 0.6779, 0.6062], ["Nb", 0.3192, 0.7712, 0.6697], ["Nb", 0.9796, 0.6411, 0.7494], ["O", 0.7095, 0.6022, 0.9172], ["O", 0.6638, 0.8318, 0.9607], ["Nb", 0.4506, 0.6942, 0.8136], ["Nb", 0.8263, 0.23, 0.7597], ["O", 0.4926, 0.2331, 0.7804], ["O", 0.4395, 0.9719, 0.7536], ["N", 0.2103, 0.2831, 0.9157], ["O", 0.6584, 0.8494, 0.9116], ["O", 0.1075, 0.5903, 0.7674], ["O", 0.7809, 0.3764, 0.9155], ["O", 0.6331, 0.8334, 0.6034], ["O", 0.4337, 0.1288, 0.6518], ["O", 0.1706, 0.4947, 0.9098], ["Nb", 0.3212, 0.8289, 0.9444], ["Nb", 0.6007, 0.052, 0.8735], ["O", 0.1685, 0.828, 0.9661], ["O", 0.4986, 0.0352, 0.6015], ["O", 0.5796, 0.4653, 0.7537], ["O", 0.6721, 0.4068, 0.966], ["O", 0.0566, 0.821, 0.8715], ["Nb", 0.8267, 0.4986, 0.9421], ["O", 0.2975, 0.075, 0.8718], ["O", 0.4457, 0.912, 0.7002], ["O", 0.2723, 0.5664, 0.8048]]}, "structure_after_r2scan": {"lattice_angstrom": [[9.567, 5.524, 0.0], [-9.567, 5.524, 0.0], [0.0, 0.0, 49.339]], "sites_fractional": [["Ga", 0.0046, 0.5004, 0.5686], ["Ga", 0.1716, 0.8365, 0.5694], ["Ga", 0.9992, 0.0009, 0.5695], ["Ga", 0.1684, 0.3347, 0.5698], ["Ga", 0.3324, 0.6634, 0.5685], ["Ga", 0.334, 0.1658, 0.5674], ["Ga", 0.5023, 0.5028, 0.5685], ["Ga", 0.6658, 0.8353, 0.5671], ["Ga", 0.5027, 0.0032, 0.5653], ["Ga", 0.6672, 0.3352, 0.5698], ["Ga", 0.8366, 0.6692, 0.5686], ["Ga", 0.8307, 0.1717, 0.5695], ["N", 0.1697, 0.6698, 0.5556], ["N", 0.3324, 0.0005, 0.5545], ["N", 0.1661, 0.1671, 0.5558], ["N", 0.3345, 0.4984, 0.5553], ["N", 0.4973, 0.8321, 0.5549], ["N", 0.5006, 0.3347, 0.5561], ["N", 0.6706, 0.6698, 0.5553], ["N", 0.8338, 0.0043, 0.5568], ["N", 0.6677, 0.1721, 0.5545], ["N", 0.8365, 0.5012, 0.5562], ["N", 0.0036, 0.8366, 0.5565], ["N", 0.0019, 0.3329, 0.5559], ["Ga", 0.1672, 0.6674, 0.5163], ["Ga", 0.3323, 0.9997, 0.5155], ["Ga", 0.1664, 0.1671, 0.5164], ["Ga", 0.3332, 0.4992, 0.5161], ["Ga", 0.499, 0.8325, 0.5156], ["Ga", 0.5005, 0.3336, 0.5164], ["Ga", 0.6674, 0.6668, 0.516], ["Ga", 0.8339, 0.0014, 0.5166], ["Ga", 0.6676, 0.1684, 0.5157], ["Ga", 0.8337, 0.4998, 0.5166], ["Ga", 0.0008, 0.834, 0.5166], ["Ga", 0.0005, 0.3332, 0.5165], ["N", 0.0, 0.5, 0.5031], ["N", 0.1667, 0.8333, 0.5031], ["N", 0.0, 0.0, 0.5031], ["N", 0.1667, 0.3333, 0.5031], ["N", 0.3333, 0.6667, 0.5031], ["N", 0.3333, 0.1667, 0.5031], ["N", 0.5, 0.5, 0.5031], ["N", 0.6667, 0.8333, 0.5031], ["N", 0.5, 0.0, 0.5031], ["N", 0.6667, 0.3333, 0.5031], ["N", 0.8333, 0.6667, 0.5031], ["N", 0.8333, 0.1667, 0.5031], ["Ga", 0.0, 0.5, 0.4634], ["Ga", 0.1667, 0.8333, 0.4634], ["Ga", 0.0, 0.0, 0.4634], ["Ga", 0.1667, 0.3333, 0.4634], ["Ga", 0.3333, 0.6667, 0.4634], ["Ga", 0.3333, 0.1667, 0.4634], ["Ga", 0.5, 0.5, 0.4634], ["Ga", 0.6667, 0.8333, 0.4634], ["Ga", 0.5, 0.0, 0.4634], ["Ga", 0.6667, 0.3333, 0.4634], ["Ga", 0.8333, 0.6667, 0.4634], ["Ga", 0.8333, 0.1667, 0.4634], ["N", 0.1667, 0.6667, 0.4504], ["N", 0.3333, 1.0, 0.4504], ["N", 0.1667, 0.1667, 0.4504], ["N", 0.3333, 0.5, 0.4504], ["N", 0.5, 0.8333, 0.4504], ["N", 0.5, 0.3333, 0.4504], ["N", 0.6667, 0.6667, 0.4504], ["N", 0.8333, 1.0, 0.4504], ["N", 0.6667, 0.1667, 0.4504], ["N", 0.8333, 0.5, 0.4504], ["N", 0.0, 0.8333, 0.4504], ["N", 1.0, 0.3333, 0.4504], ["Ga", 0.1667, 0.6667, 0.4108], ["Ga", 0.3333, 1.0, 0.4108], ["Ga", 0.1667, 0.1667, 0.4108], ["Ga", 0.3333, 0.5, 0.4108], ["Ga", 0.5, 0.8333, 0.4108], ["Ga", 0.5, 0.3333, 0.4108], ["Ga", 0.6667, 0.6667, 0.4108], ["Ga", 0.8333, 1.0, 0.4108], ["Ga", 0.6667, 0.1667, 0.4108], ["Ga", 0.8333, 0.5, 0.4108], ["Ga", 0.0, 0.8333, 0.4108], ["Ga", 1.0, 0.3333, 0.4108], ["N", 0.0, 0.5, 0.3978], ["N", 0.1667, 0.8333, 0.3978], ["N", 0.0, 0.0, 0.3978], ["N", 0.1667, 0.3333, 0.3978], ["N", 0.3333, 0.6667, 0.3978], ["N", 0.3333, 0.1667, 0.3978], ["N", 0.5, 0.5, 0.3978], ["N", 0.6667, 0.8333, 0.3978], ["N", 0.5, 0.0, 0.3978], ["N", 0.6667, 0.3333, 0.3978], ["N", 0.8333, 0.6667, 0.3978], ["N", 0.8333, 0.1667, 0.3978], ["Ga", 0.0, 0.5, 0.3581], ["Ga", 0.1667, 0.8333, 0.3581], ["Ga", 0.0, 0.0, 0.3581], ["Ga", 0.1667, 0.3333, 0.3581], ["Ga", 0.3333, 0.6667, 0.3581], ["Ga", 0.3333, 0.1667, 0.3581], ["Ga", 0.5, 0.5, 0.3581], ["Ga", 0.6667, 0.8333, 0.3581], ["Ga", 0.5, 0.0, 0.3581], ["Ga", 0.6667, 0.3333, 0.3581], ["Ga", 0.8333, 0.6667, 0.3581], ["Ga", 0.8333, 0.1667, 0.3581], ["N", 0.1667, 0.6667, 0.3451], ["N", 0.3333, 1.0, 0.3451], ["N", 0.1667, 0.1667, 0.3451], ["N", 0.3333, 0.5, 0.3451], ["N", 0.5, 0.8333, 0.3451], ["N", 0.5, 0.3333, 0.3451], ["N", 0.6667, 0.6667, 0.3451], ["N", 0.8333, 1.0, 0.3451], ["N", 0.6667, 0.1667, 0.3451], ["N", 0.8333, 0.5, 0.3451], ["N", 0.0, 0.8333, 0.3451], ["N", 1.0, 0.3333, 0.3451], ["H", 0.3333, 1.0, 0.3245], ["H", 0.1667, 0.1667, 0.3245], ["H", 0.3333, 0.5, 0.3245], ["H", 0.5, 0.8333, 0.3245], ["H", 0.6667, 0.6667, 0.3245], ["H", 0.6667, 0.1667, 0.3245], ["H", 0.8333, 0.5, 0.3245], ["H", 0.0, 0.8333, 0.3245], ["H", 1.0, 0.3333, 0.3245], ["Ga", 0.9975, 0.4988, 0.9999], ["Ga", 0.1649, 0.83, 0.0033], ["Ga", 0.0018, 0.9993, 0.0009], ["Ga", 0.1658, 0.3374, 0.0015], ["Ga", 0.3322, 0.6648, 0.9997], ["Ga", 0.3328, 0.1671, 0.0064], ["Ga", 0.4971, 0.5033, 0.9958], ["Ga", 0.6666, 0.8318, 0.9987], ["Ga", 0.5034, 0.9989, 0.9973], ["Ga", 0.6679, 0.34, 0.9997], ["Ga", 0.837, 0.6695, 0.0004], ["Ga", 0.8321, 0.1663, 0.0009], ["N", 0.1657, 0.6628, 0.0137], ["N", 0.3366, 0.0007, 0.0128], ["N", 0.1661, 0.1684, 0.0136], ["N", 0.3354, 0.5023, 0.0133], ["N", 0.501, 0.8328, 0.0125], ["N", 0.4979, 0.3375, 0.0121], ["N", 0.6664, 0.6652, 0.0116], ["N", 0.834, 0.998, 0.0127], ["N", 0.6633, 0.1689, 0.0121], ["N", 0.8343, 0.503, 0.014], ["N", 0.0013, 0.8344, 0.0147], ["N", 0.9966, 0.3324, 0.0135], ["Ga", 0.1664, 0.6647, 0.0529], ["Ga", 0.3348, 0.999, 0.0532], ["Ga", 0.165, 0.1669, 0.0535], ["Ga", 0.3348, 0.5012, 0.0523], ["Ga", 0.5003, 0.8331, 0.052], ["Ga", 0.5019, 0.3367, 0.0526], ["Ga", 0.6663, 0.6664, 0.0516], ["Ga", 0.8327, 0.999, 0.0524], ["Ga", 0.6656, 0.1668, 0.052], ["Ga", 0.8341, 0.5009, 0.0528], ["Ga", 0.9992, 0.8328, 0.0534], ["Ga", 0.9991, 0.3335, 0.0528], ["N", 0.0, 0.5, 0.0656], ["N", 0.1667, 0.8333, 0.0656], ["N", 0.0, 0.0, 0.0656], ["N", 0.1667, 0.3333, 0.0656], ["N", 0.3333, 0.6667, 0.0656], ["N", 0.3333, 0.1667, 0.0656], ["N", 0.5, 0.5, 0.0656], ["N", 0.6667, 0.8333, 0.0656], ["N", 0.5, 0.0, 0.0656], ["N", 0.6667, 0.3333, 0.0656], ["N", 0.8333, 0.6667, 0.0656], ["N", 0.8333, 0.1667, 0.0656], ["Ga", 0.0, 0.5, 0.1053], ["Ga", 0.1667, 0.8333, 0.1053], ["Ga", 0.0, 0.0, 0.1053], ["Ga", 0.1667, 0.3333, 0.1053], ["Ga", 0.3333, 0.6667, 0.1053], ["Ga", 0.3333, 0.1667, 0.1053], ["Ga", 0.5, 0.5, 0.1053], ["Ga", 0.6667, 0.8333, 0.1053], ["Ga", 0.5, 0.0, 0.1053], ["Ga", 0.6667, 0.3333, 0.1053], ["Ga", 0.8333, 0.6667, 0.1053], ["Ga", 0.8333, 0.1667, 0.1053], ["N", 0.1667, 0.6667, 0.1183], ["N", 0.3333, 1.0, 0.1183], ["N", 0.1667, 0.1667, 0.1183], ["N", 0.3333, 0.5, 0.1183], ["N", 0.5, 0.8333, 0.1183], ["N", 0.5, 0.3333, 0.1183], ["N", 0.6667, 0.6667, 0.1183], ["N", 0.8333, 1.0, 0.1183], ["N", 0.6667, 0.1667, 0.1183], ["N", 0.8333, 0.5, 0.1183], ["N", 0.0, 0.8333, 0.1183], ["N", 1.0, 0.3333, 0.1183], ["Ga", 0.1667, 0.6667, 0.1579], ["Ga", 0.3333, 1.0, 0.1579], ["Ga", 0.1667, 0.1667, 0.1579], ["Ga", 0.3333, 0.5, 0.1579], ["Ga", 0.5, 0.8333, 0.1579], ["Ga", 0.5, 0.3333, 0.1579], ["Ga", 0.6667, 0.6667, 0.1579], ["Ga", 0.8333, 1.0, 0.1579], ["Ga", 0.6667, 0.1667, 0.1579], ["Ga", 0.8333, 0.5, 0.1579], ["Ga", 0.0, 0.8333, 0.1579], ["Ga", 1.0, 0.3333, 0.1579], ["N", 0.0, 0.5, 0.1709], ["N", 0.1667, 0.8333, 0.1709], ["N", 0.0, 0.0, 0.1709], ["N", 0.1667, 0.3333, 0.1709], ["N", 0.3333, 0.6667, 0.1709], ["N", 0.3333, 0.1667, 0.1709], ["N", 0.5, 0.5, 0.1709], ["N", 0.6667, 0.8333, 0.1709], ["N", 0.5, 0.0, 0.1709], ["N", 0.6667, 0.3333, 0.1709], ["N", 0.8333, 0.6667, 0.1709], ["N", 0.8333, 0.1667, 0.1709], ["Ga", 0.0, 0.5, 0.2106], ["Ga", 0.1667, 0.8333, 0.2106], ["Ga", 0.0, 0.0, 0.2106], ["Ga", 0.1667, 0.3333, 0.2106], ["Ga", 0.3333, 0.6667, 0.2106], ["Ga", 0.3333, 0.1667, 0.2106], ["Ga", 0.5, 0.5, 0.2106], ["Ga", 0.6667, 0.8333, 0.2106], ["Ga", 0.5, 0.0, 0.2106], ["Ga", 0.6667, 0.3333, 0.2106], ["Ga", 0.8333, 0.6667, 0.2106], ["Ga", 0.8333, 0.1667, 0.2106], ["N", 0.1667, 0.6667, 0.2235], ["N", 0.3333, 1.0, 0.2235], ["N", 0.1667, 0.1667, 0.2235], ["N", 0.3333, 0.5, 0.2235], ["N", 0.5, 0.8333, 0.2235], ["N", 0.5, 0.3333, 0.2235], ["N", 0.6667, 0.6667, 0.2235], ["N", 0.8333, 1.0, 0.2235], ["N", 0.6667, 0.1667, 0.2235], ["N", 0.8333, 0.5, 0.2235], ["N", 0.0, 0.8333, 0.2235], ["N", 1.0, 0.3333, 0.2235], ["H", 0.3333, 1.0, 0.2442], ["H", 0.1667, 0.1667, 0.2442], ["H", 0.3333, 0.5, 0.2442], ["H", 0.5, 0.8333, 0.2442], ["H", 0.6667, 0.6667, 0.2442], ["H", 0.6667, 0.1667, 0.2442], ["H", 0.8333, 0.5, 0.2442], ["H", 0.0, 0.8333, 0.2442], ["H", 1.0, 0.3333, 0.2442], ["N", 0.8214, 0.4197, 0.761], ["O", 0.0336, 0.1071, 0.8724], ["Nb", 0.5041, 0.6986, 0.6276], ["O", 0.9479, 0.304, 0.8782], ["Nb", 0.0302, 0.85, 0.9417], ["O", 0.1397, 0.6199, 0.6514], ["N", 0.6286, 0.2167, 0.859], ["Nb", 0.4995, 0.0445, 0.7857], ["O", 0.5118, 0.2313, 0.7035], ["O", 0.534, 0.576, 0.7992], ["O", 0.7461, 0.0071, 0.8617], ["O", 0.5331, 0.5323, 0.6054], ["O", 0.9735, 0.6678, 0.9191], ["O", 0.6694, 0.363, 0.607], ["Nb", 0.2446, 0.8781, 0.8826], ["O", 0.9427, 0.7262, 0.7684], ["O", 0.343, 0.5731, 0.6556], ["N", 0.4486, 0.8431, 0.6416], ["O", 0.3091, 0.6666, 0.9621], ["Mg", 0.5875, 0.1004, 0.6957], ["Nb", 0.255, 0.4451, 0.6954], ["O", 0.3961, 0.0339, 0.8193], ["N", 0.4841, 0.5284, 0.9579], ["N", 0.4919, 0.9639, 0.9591], ["Nb", 0.1784, 0.455, 0.7679], ["O", 0.3623, 0.6558, 0.7534], ["Nb", 0.7025, 0.0065, 0.9373], ["O", 0.7997, 0.7906, 0.8697], ["O", 0.0116, 0.0154, 0.6074], ["Nb", 0.6881, 0.5431, 0.6294], ["O", 0.2049, 0.6893, 0.8664], ["O", 0.0383, 0.9848, 0.965], ["O", 0.3808, 0.3831, 0.6966], ["O", 0.8291, 0.5432, 0.8646], ["Nb", 0.1688, 0.164, 0.623], ["O", 0.9459, 0.8886, 0.9131], ["Nb", 0.8621, 0.9728, 0.8857], ["O", 0.4506, 0.3142, 0.8255], ["O", 0.2931, 0.6341, 0.7019], ["Nb", 0.4439, 0.1696, 0.8446], ["O", 0.3085, 0.1458, 0.6051], ["O", 0.4521, 0.6863, 0.8512], ["O", 0.4426, 0.5993, 0.9086], ["Nb", 0.1083, 0.3026, 0.8856], ["O", 0.2395, 0.4373, 0.8622], ["Mg", 0.8183, 0.3708, 0.8749], ["O", 0.009, 0.3025, 0.7758], ["O", 0.8331, 0.069, 0.7435], ["Nb", 0.146, 0.4653, 0.6338], ["O", 0.1672, 0.351, 0.9655], ["Nb", 0.4707, 0.3835, 0.7841], ["O", 0.9597, 0.3507, 0.6452], ["Nb", 0.2801, 0.4385, 0.9355], ["O", 0.826, 0.5057, 0.6452], ["O", 0.6187, 0.0761, 0.9115], ["O", 0.5479, 0.3972, 0.6539], ["Nb", 0.4207, 0.2561, 0.6745], ["O", 0.3485, 0.7875, 0.9077], ["O", 0.1557, 0.7476, 0.728], ["Nb", 0.6946, 0.3856, 0.734], ["O", 0.037, 0.5136, 0.6052], ["O", 0.8734, 0.0894, 0.9166], ["Nb", 0.7804, 0.3009, 0.6331], ["O", 0.8294, 0.5492, 0.7174], ["O", 0.966, 0.4865, 0.9633], ["O", 0.8745, 0.6966, 0.9632], ["O", 0.1882, 0.8395, 0.6075], ["O", 0.6865, 0.1873, 0.6607], ["Nb", 0.3146, 0.6211, 0.879], ["O", 0.7972, 0.1968, 0.6048], ["Nb", 0.8756, 0.6884, 0.8857], ["O", 0.216, 0.912, 0.9201], ["O", 0.4314, 0.9302, 0.8644], ["O", 0.4798, 0.8451, 0.8007], ["O", 0.7956, 0.1296, 0.965], ["O", 0.1668, 0.3965, 0.7295], ["O", 0.3019, 0.3541, 0.7747], ["O", 0.2255, 0.1667, 0.6589], ["Nb", 0.3626, 0.9633, 0.6285], ["O", 0.7094, 0.2142, 0.7266], ["Mg", 0.0161, 0.6584, 0.6266], ["O", 0.6448, 0.6722, 0.647], ["Nb", 0.335, 0.7794, 0.7331], ["N", 0.6866, 0.1244, 0.7876], ["O", 0.1373, 0.3474, 0.6683], ["Nb", 0.5996, 0.6642, 0.9315], ["N", 0.1725, 0.3285, 0.6091], ["O", 0.2409, 0.8688, 0.6622], ["O", 0.3324, 0.624, 0.6053], ["O", 0.8468, 0.668, 0.6061], ["Nb", 0.3166, 0.7582, 0.6701], ["Nb", 0.9707, 0.6183, 0.748], ["O", 0.7155, 0.6018, 0.9163], ["O", 0.6688, 0.8317, 0.9606], ["Nb", 0.4443, 0.6734, 0.8118], ["Nb", 0.8193, 0.2024, 0.7583], ["O", 0.4834, 0.2109, 0.7785], ["O", 0.4257, 0.9492, 0.7528], ["N", 0.2286, 0.2867, 0.9148], ["O", 0.6691, 0.8508, 0.9114], ["O", 0.1021, 0.5696, 0.7662], ["O", 0.7942, 0.3825, 0.9138], ["O", 0.6293, 0.8237, 0.6036], ["O", 0.4299, 0.1161, 0.6518], ["O", 0.176, 0.4901, 0.9091], ["Nb", 0.325, 0.8264, 0.9444], ["Nb", 0.6117, 0.0518, 0.8739], ["O", 0.1722, 0.8247, 0.9661], ["O", 0.4923, 0.027, 0.6013], ["O", 0.5723, 0.4444, 0.7517], ["O", 0.6745, 0.3937, 0.9646], ["O", 0.0637, 0.8147, 0.8716], ["Nb", 0.8317, 0.4951, 0.9418], ["O", 0.3026, 0.0675, 0.8716], ["O", 0.4418, 0.8923, 0.7005], ["O", 0.2642, 0.5428, 0.8042]]}, "definitions": "The barrier for holes is the channel's valence edge less the insulator's, and that for electrons is the insulator's conduction edge less the channel's. By our own rule, the glass's valence edge passes over one filled level for every 20 anions, which in oxides usually puts it 0.2 to 0.7 eV under the highest, and with nitrogen can put it further. Its conduction edge passes over up to as many empty levels that are spread over fewer than ten atoms.", "run_times": ["r²SCAN and HSE06 on the channel's crystal (4 atoms): 11 s on 16 vCPUs (Intel Xeon).", "melt, quench and vibrations of the glass with PET-MAD, 6 runs (97 atoms): 2,249 to 3,621 s each on 4 vCPUs (AMD EPYC).", "r²SCAN relaxation of the glass in the DFT code, 6 runs (97 atoms): 188 to 632 s each on 16 vCPUs (Intel Xeon).", "levels of the glass in the DFT code, once with HSE06 and twice with dielectric-dependent PBE0, 6 runs (97 atoms): 363 to 1,350 s each on 16 vCPUs (Intel Xeon).", "melt and quench of the insulator on the channel with PET-MAD, 10 runs (284 atoms): 697 to 2,693 s each on 16 vCPUs (AMD EPYC, Intel Xeon).", "r²SCAN relaxation of the stack in the DFT code, 10 runs (374 atoms): 374 to 1,761 s each on 16 vCPUs (Intel Xeon)."]}